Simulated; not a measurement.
{"formula": "Mn3Ni2RhAs3", "space_group": "Amm2", "property": "electric field gradients and quadrupole couplings", "method": {"name": "r²SCAN", "program": "our DFT code", "known_error": "In our tests on 74 crystals, none a known magnet or with a U, 83 quadrupole couplings lay typically 10% from the measured ones, but small ones can be far off, and in four salts with nearly degenerate d orbitals Fe's Mössbauer splittings were mostly 1.6 to 3 times too large."}, "notes": ["The gradients are for atoms at rest. Vzz is the tensor's principal value of largest size. A coupling is the size of eQVzz/h, for the isotope's tabulated quadrupole moment Q (Stone, IAEA, INDC(NDS)-0833, 2021). A site's number counts its element's sites in the structure's order.", "The gradient at Ni is less sure than the known error says. In our repeats of gradients over 0.3 × 10²¹ V/m² that passed our other checks, our DFT code's and VASP's sizes differed by over a quarter at 17 of 48 sites of Ni and 12 of 44 of Ir, against 4% of all others.", "The gradients are those of the magnetic state, whose order, uneven filling of the orbitals or slight distortion can give a site a gradient or an asymmetry that the structure's symmetry forbids. Where it makes a site's atoms differ, the largest is given. An NQR line leaves out the hyperfine field of that order, which would split it.", "The remaining notes are on the crystal's structure and ground state.", "r²SCAN can give a metal moments that are too large, or that the real one lacks, and can choose the wrong order.", "r²SCAN's large moments on Mn made several metals' volumes over 5% too large in our tests."], "caution": "Some of these results are doubtful; see the notes after them.", "structure": {"cell": {"a": 3.728, "b": 10.681, "c": 6.378}, "sites": [["Mn", "2a", 0, 0, 0], ["Mn", "4d", 0, 0.2022, 0.3719], ["Ni", "4e", 0.5, 0.1256, 0.7099], ["Rh", "2b", 0.5, 0, 0.3348], ["As", "2a", 0, 0, 0.601], ["As", "4e", 0.5, 0.1693, 0.0709]], "relaxed_in": "r²SCAN", "starting_structure": "a calculated one, made by putting other elements into a structure from the Materials Project or the Crystallography Open Database and relaxing it with the learned potential PET-OMat"}, "values": {"sites": {"Mn1": {"Vzz_1e21_V_per_m2": 2.27, "asymmetry": 0.76, "isotope": "55Mn", "quadrupole_coupling_size_MHz": 18.1, "highest_NQR_line_MHz": 4.98}, "Mn2": {"Vzz_1e21_V_per_m2": 1.64, "asymmetry": 0.79, "isotope": "55Mn", "quadrupole_coupling_size_MHz": 13.1, "highest_NQR_line_MHz": 3.59}, "Ni": {"Vzz_1e21_V_per_m2": -1.68, "asymmetry": 0.31, "isotope": "61Ni", "quadrupole_coupling_size_MHz": 6.59, "highest_NQR_line_MHz": 3.35}, "Rh": {"Vzz_1e21_V_per_m2": 0.83, "asymmetry": 0.6}, "As1": {"Vzz_1e21_V_per_m2": -2.08, "asymmetry": 0.42, "Vzz_axis": "along a", "isotope": "75As", "quadrupole_coupling_size_MHz": 15.6, "highest_NQR_line_MHz": 8.04}, "As2": {"Vzz_1e21_V_per_m2": 2.08, "asymmetry": 0.06, "Vzz_axis": "at 73° to its shortest bond (to Ni)", "isotope": "75As", "quadrupole_coupling_size_MHz": 15.6, "highest_NQR_line_MHz": 7.82}}}, "ground_state": {"method": "r²SCAN", "program": "our DFT code", "energy_above_hull_meV_per_atom": 14, "magnetic_order": "antiferromagnetic"}, "notes_on_the_results": {"notes": ["By Löwdin's projections, As1's p orbital along the axis of Vzz holds 1.32 electrons, and the two across it 1.34 each on average; As2's p orbital along the axis of Vzz holds 1.32 electrons, and the two across it 1.40 each on average. These counts move charge from anions to cations, so they compare only between sites with like neighbours, and to about 0.03 electron. In our tests an imbalance of under 0.2 electron followed the gradient poorly.", "At Mn1, Mn2, Ni and Rh, a coarser mesh of k-points may change the gradient by up to a quarter, or by 0.04 × 10²¹ V/m² where it is small.", "The remaining notes are on the crystal's structure and ground state.", "Against the structure on which the magnetic orders were first compared, the lowest one's relaxation strains the crystal by up to 1.1% and shifts atoms by up to 0.05 Å."]}, "run_times": {"this_property": ["Our DFT code, r²SCAN single point with electric field gradients, 2 runs (18 atoms, spin-polarised): 55 s (360 k-points) and 99 s (720 k-points) on 16 vCPUs (AMD EPYC).", "Our DFT code, r²SCAN single point (18 atoms, 360 k-points, spin-polarised): 84 s on 16 vCPUs (AMD EPYC).", "Together these used 63 vCPU-minutes."]}}